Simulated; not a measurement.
{"subject": "A step of wet etching: the Si–O bond of Si(OSiH₃)₂(O⁻)–OSiH₃, attacked in water by water, helped by H₃PO₄, with 3 further water molecules", "context": "The cluster is a free molecule that stands for one site of SiO₂ in an alkali, with no lattice to hold it. The etchant is met in hot phosphoric acid. Clusters and etchants are crossed systematically, so this needn't be a workable etch, and one step's rate isn't a film's etch rate.", "cluster_smiles": "[O-][Si:1](O[SiH3])(O[SiH3])[O:2][SiH3]", "etchant_smiles": "[OH2:3].OP(O)(O)=O", "numbered_atoms": "1 is the centre, 2 leaves it, and 3 or an atom like it attacks. Protons on N, O, S and halogens are free to move, so the names are of the starting forms.", "total_charge": -1, "method": {"search": "A learned potential (OrbMol-v2), with a correction for the solvent that we fitted to DFT, searched at random for the complexes, intermediates and saddles, with protons passing directly or by way of the other molecules. It kept only paths on which the named etchant breaks the named bond, though a water may bind the centre too, and which leave the cluster's other bonds whole. So an attack by another of the molecules, on another bond or on a capping group may be faster. Most of that search ran on a quicker network that we taught to copy the potential, which then refined the lowest. All structures are closed shells, so no path by way of radicals, or of the solid's own electrons and holes, was searched.", "structures_and_vibrations": "B3LYP-D4 in PySCF, in a C-PCM continuum of water with SMD's radii (but at least 2 Å for metals), then converged the lowest candidates, followed each saddle downhill to both its ends by relaxations in short steps, and gave the vibrations, by differences of its forces. Its basis is def2-SVP on H to F, and def2-TZVP on heavier atoms without the main groups' f functions, with diffuse functions on N, chalcogens and halogens. Every structure, vibration and energy here is from DFT or beyond. ", "energies": "Final energies are single points by PySCF, in the def2-TZVPD basis with density fitting, in SMD's continuum of water at 25 °C, with SMD18's radii for Br and I and at least 2 Å for each metal. Elements past Kr have def2's scalar-relativistic core potentials, and there is no other relativity, no spin–orbit coupling and no counterpoise correction. The second continuum is C-PCM, with 1.2 times the van der Waals radii (1.32 Å for H, and at least 2.4 Å for metals) and no surface tensions. The values in a vacuum are on the same structures. There most ions with two or more negative charges don't bind their last electrons, which only the basis holds in. CCSD(T) is a composite estimate of its basis limit in a vacuum, with ωB97M-V's solvation energy added: Hartree–Fock in quadruple zeta, MP2's correlation extrapolated from triple and quadruple zeta (both by PySCF), and Psi4's DLPNO-CCSD(T) less its local MP2 in triple zeta, with its normal cut-offs, but for a tight one on pairs and looser ones on triples. The bases are jun-cc-pV(n+d)Z for H, B to F and Al to Cl, cc-pwCVnZ for the d block, and aug-cc-pwCVnZ less its highest diffuse shell for the heavier p block, with core potentials from Cu on. The d block's outer cores and the heavier p block's d shells are correlated, and other cores are frozen. On 14 small reactions of ours, the local approximation was 0.014 eV (0.6% of their mean size) from canonical CCSD(T) on average, and at most 0.04 eV (3%), and bound every complex a little too weakly.", "charges_and_bond_orders": "Charges, Wiberg's bond orders (both in intrinsic atomic orbitals) and frontier levels are ωB97M-V's in SMD. Atoms are numbered by their lines in that point's own structure, and angles are in degrees.", "free_energies": "A free energy adds to each method's energy the zero-point and thermal terms of a rigid rotor and harmonic oscillator, with Grimme's free-rotor entropy for soft modes, at 1 mol/L. Each state is the lowest arrangement that was found for it, with no symmetry number or entropy of conformers, so values are for one bond. Changes of conformer and of hydrogen bonds, the moves of protons away from an intermediate's centre or within the reactants' and products' complexes, and a metal's uptake of water are all taken to be fast.", "barriers_and_rates": "The barrier is the largest rise in free energy along the path, from the separate reactants, their complex, or any intermediate that is reached before that rise's top. B3LYP-D4, with estimated thermal terms, judges which minima off the path are so reached. But where such a minimum seemed deep enough to raise the barrier, and its way in lay within about 30 kJ/mol of that top, ωB97M-V at 25 °C settles it for all methods. Every method's barrier is along the path that is lowest by ωB97M-V, which needn't be its own lowest. Rates are Eyring's, with no tunnelling or recrossing. The continuum is that of pure water at 25 °C at every temperature, which is a rough stand-in for a hot or concentrated bath, and its own entropy is counted in the energy. Bringing molecules together costs a gas's entropy here, so a barrier from the separate reactants probably grows too fast with temperature, by roughly 15 kJ/mol in 100 K, and these rates give no reliable activation energy."}, "known_errors": "These calculations missed their check against measurements, in every method. On 31 measured rates of molecules in water, ωB97M-V's barriers are 13 kJ/mol (17%) off on average, which is over a hundredfold in rate. It orders 49 of 53 clearly different pairs of molecules' rates rightly, but its differences are about as far off as the measured ones are large. Against 19 etch rates of Si, Ge and their compounds, each taken as one site's barrier, it's 27 kJ/mol (30%) off, and orders only 16 of 21 clear pairs rightly, so it doesn't predict selectivities. Its 22 activation energies are 30 kJ/mol (51%) too low on average. No molecule tested an oxidation, fluoride's attack on Si, or any bond of Si or Ge but Si–O, and nothing tested HfO₂, ZrO₂, a low-k film or any III–V compound but AlN. For Si–O bonds, ωB97M-V's barriers are 13 kJ/mol (19%) too high on average for four methylsiloxanes with H₃O⁺ and OH⁻, but 30 (30%) too low against six etch rates of silica. Water's own path also runs in such a bath, so a barrier above water's doesn't mean that this etchant slows the step. In our own tests, three new searches in place of the one, with an earlier and less thorough way of following them up, moved 102 barriers by 4 kJ/mol (6%) on average, 13 of them by over 10, and by at most 26. Converging and vibrating the structures again in a triple-zeta basis on every atom moved 21 smaller cases' barriers by 1.2 kJ/mol (1.4%) on average, and by at most 4. The forces leave out the grid's response. Adding it, on a finer grid, moved 34 structures' free energies by 0.3 kJ/mol on average (0.4% of a typical barrier), and by at most 3.", "separate_reactants": {"about": "The zero of every level is the cluster alone at 1 mol/L, and the etchant together with its waters at 1 mol/L, each in the continuum.", "cluster": {"centre": "Si2", "centre's_charge": 1.85, "centre's_neighbours": [{"atoms": "Si2–O7", "group": "O(Si), which leaves", "length_ang": 1.66, "bond_order": 0.65, "charge": -1.03, "hydrogen_bonds_accepted": 0}, {"atoms": "Si2–O1", "group": "O", "length_ang": 1.563, "bond_order": 1.13, "charge": -1.21, "hydrogen_bonds_accepted": 0, "angle_from_the_leaving_atom": 115}, {"atoms": "Si2–O3", "group": "O(Si)", "length_ang": 1.662, "bond_order": 0.65, "charge": -1.03, "hydrogen_bonds_accepted": 0, "angle_from_the_leaving_atom": 105}, {"atoms": "Si2–O5", "group": "O(Si)", "length_ang": 1.666, "bond_order": 0.63, "charge": -1.03, "hydrogen_bonds_accepted": 0, "angle_from_the_leaving_atom": 103}], "highest_filled_eV": -9.798, "lowest_empty_eV": 0.889}, "etchant_with_its_waters": {"molecules": "H₃PO₄ + 4 H₂O", "highest_filled_eV": -11.133}}, "mechanism": "associative: the centre takes a new group, and the bond breaks afterwards", "lowest_path_found": [{"point": "the reactants' complex", "molecules": "Si₄H₁₀O₄ + H₂PO₄⁻ + 4 H₂O", "free_energy_at_25_C_kJ_per_mol": {"ωB97M-V": -50.4, "PBE0-D3(BJ)": -50.6, "r²SCAN-D4": -52.5, "LC-ωPBE-D3(BJ)": -51.4, "ωB97M-V in C-PCM": -62.7}, "energy_without_thermal_terms_by_ωB97M-V_kJ_per_mol": -116.8, "centre": "Si2", "centre's_charge": 1.94, "centre's_neighbours": [{"atoms": "Si2–O7", "group": "O(Si), which leaves", "length_ang": 1.623, "bond_order": 0.72, "charge": -1.01, "hydrogen_bonds_accepted": 0}, {"atoms": "Si2–O1", "group": "OH", "length_ang": 1.618, "bond_order": 0.8, "charge": -0.94, "hydrogen_bonds_accepted": 0, "angle_from_the_leaving_atom": 112}, {"atoms": "Si2–O3", "group": "O(Si)", "length_ang": 1.628, "bond_order": 0.71, "charge": -1.02, "hydrogen_bonds_accepted": 0, "angle_from_the_leaving_atom": 110}, {"atoms": "Si2–O5", "group": "O(Si)", "length_ang": 1.629, "bond_order": 0.71, "charge": -1.02, "hydrogen_bonds_accepted": 0, "angle_from_the_leaving_atom": 108}], "imaginary_modes_counted_as_real_per_cm": ["4i"]}, {"point": "saddle 1", "what": "Between the two ends of its descents, Si2–O9 forms.", "unstable_mode_per_cm": "101i", "that_mode_mostly_changes": ["Si2–O9"], "free_energy_at_25_C_kJ_per_mol": {"ωB97M-V": -4.0, "PBE0-D3(BJ)": 0.4, "r²SCAN-D4": -5.4, "LC-ωPBE-D3(BJ)": -1.2, "ωB97M-V in C-PCM": -18.7}, "energy_without_thermal_terms_by_ωB97M-V_kJ_per_mol": -85.5, "note": "By ωB97M-V, with the thermal terms, it lies under a neighbouring minimum, and so is no barrier from that side.", "centre": "Si2", "centre's_charge": 1.88, "centre's_neighbours": [{"atoms": "Si2–O7", "group": "O(Si), which leaves", "length_ang": 1.682, "bond_order": 0.62, "charge": -1.02, "hydrogen_bonds_accepted": 0}, {"atoms": "Si2–O1", "group": "OH", "length_ang": 1.634, "bond_order": 0.77, "charge": -0.89, "hydrogen_bonds_accepted": 1, "angle_from_the_leaving_atom": 99}, {"atoms": "Si2–O3", "group": "O(Si)", "length_ang": 1.654, "bond_order": 0.68, "charge": -1.0, "hydrogen_bonds_accepted": 1, "angle_from_the_leaving_atom": 98}, {"atoms": "Si2–O5", "group": "O(Si)", "length_ang": 1.64, "bond_order": 0.71, "charge": -1.01, "hydrogen_bonds_accepted": 0, "angle_from_the_leaving_atom": 99}, {"atoms": "Si2–O9", "group": "OH₂", "length_ang": 2.288, "bond_order": 0.22, "charge": -0.74, "hydrogen_bonds_accepted": 0, "angle_from_the_leaving_atom": 176}]}, {"point": "intermediate 1", "what": "an adduct", "molecules": "Si₄H₁₂O₅ + H₂PO₄⁻ + 3 H₂O", "free_energy_at_25_C_kJ_per_mol": {"ωB97M-V": 1.4, "PBE0-D3(BJ)": 1.3, "r²SCAN-D4": -1.1, "LC-ωPBE-D3(BJ)": -0.9, "ωB97M-V in C-PCM": -14.1}, "energy_without_thermal_terms_by_ωB97M-V_kJ_per_mol": -78.2, "centre": "Si2", "centre's_charge": 1.87, "centre's_neighbours": [{"atoms": "Si2–O7", "group": "O(Si), which leaves", "length_ang": 1.676, "bond_order": 0.64, "charge": -1.0, "hydrogen_bonds_accepted": 1}, {"atoms": "Si2–O1", "group": "OH", "length_ang": 1.67, "bond_order": 0.71, "charge": -0.87, "hydrogen_bonds_accepted": 1, "angle_from_the_leaving_atom": 118}, {"atoms": "Si2–O3", "group": "O(Si)", "length_ang": 1.72, "bond_order": 0.59, "charge": -1.03, "hydrogen_bonds_accepted": 0, "angle_from_the_leaving_atom": 94}, {"atoms": "Si2–O5", "group": "O(Si)", "length_ang": 1.655, "bond_order": 0.68, "charge": -1.01, "hydrogen_bonds_accepted": 0, "angle_from_the_leaving_atom": 120}, {"atoms": "Si2–O17", "group": "OH₂", "length_ang": 1.932, "bond_order": 0.38, "charge": -0.7, "hydrogen_bonds_accepted": 0, "angle_from_the_leaving_atom": 84}]}, {"point": "saddle 2", "what": "Between the two ends of its descents, H30 moves from O17 to O12.", "unstable_mode_per_cm": "647i", "that_mode_mostly_changes": ["O12–H30", "O17–H30"], "free_energy_at_25_C_kJ_per_mol": {"ωB97M-V": 3.9, "PBE0-D3(BJ)": 0.5, "r²SCAN-D4": -6.3, "LC-ωPBE-D3(BJ)": -1.3, "ωB97M-V in C-PCM": -11.9}, "energy_without_thermal_terms_by_ωB97M-V_kJ_per_mol": -68.8, "centre": "Si2", "centre's_charge": 1.86, "centre's_neighbours": [{"atoms": "Si2–O7", "group": "O(Si), which leaves", "length_ang": 1.784, "bond_order": 0.52, "charge": -0.99, "hydrogen_bonds_accepted": 1}, {"atoms": "Si2–O1", "group": "OH", "length_ang": 1.69, "bond_order": 0.67, "charge": -0.87, "hydrogen_bonds_accepted": 1, "angle_from_the_leaving_atom": 90}, {"atoms": "Si2–O3", "group": "O(Si)", "length_ang": 1.672, "bond_order": 0.67, "charge": -1.0, "hydrogen_bonds_accepted": 0, "angle_from_the_leaving_atom": 88}, {"atoms": "Si2–O5", "group": "O(Si)", "length_ang": 1.732, "bond_order": 0.57, "charge": -1.03, "hydrogen_bonds_accepted": 0, "angle_from_the_leaving_atom": 178}, {"atoms": "Si2–O17", "group": "OH₂", "length_ang": 1.722, "bond_order": 0.59, "charge": -0.77, "hydrogen_bonds_accepted": 0, "angle_from_the_leaving_atom": 88}], "other_changing_bonds": [{"atoms": "O12–H30", "length_ang": 1.216, "bond_order": 0.41}, {"atoms": "O17–H30", "length_ang": 1.196, "bond_order": 0.42}]}, {"point": "intermediate 2", "what": "an adduct", "molecules": "Si₄H₁₁O₅⁻ + H₃PO₄ + 3 H₂O", "free_energy_at_25_C_kJ_per_mol": {"ωB97M-V": -3.1, "PBE0-D3(BJ)": -4.5, "r²SCAN-D4": -10.0, "LC-ωPBE-D3(BJ)": -6.5, "ωB97M-V in C-PCM": -22.2}, "energy_without_thermal_terms_by_ωB97M-V_kJ_per_mol": -80.0, "centre": "Si2", "centre's_charge": 1.85, "centre's_neighbours": [{"atoms": "Si2–O7", "group": "O(Si), which leaves", "length_ang": 1.805, "bond_order": 0.49, "charge": -0.98, "hydrogen_bonds_accepted": 1}, {"atoms": "Si2–O1", "group": "OH", "length_ang": 1.693, "bond_order": 0.67, "charge": -0.88, "hydrogen_bonds_accepted": 1, "angle_from_the_leaving_atom": 90}, {"atoms": "Si2–O3", "group": "O(Si)", "length_ang": 1.676, "bond_order": 0.66, "charge": -1.0, "hydrogen_bonds_accepted": 0, "angle_from_the_leaving_atom": 88}, {"atoms": "Si2–O5", "group": "O(Si)", "length_ang": 1.743, "bond_order": 0.56, "charge": -1.03, "hydrogen_bonds_accepted": 0, "angle_from_the_leaving_atom": 180}, {"atoms": "Si2–O17", "group": "OH", "length_ang": 1.692, "bond_order": 0.65, "charge": -0.85, "hydrogen_bonds_accepted": 1, "angle_from_the_leaving_atom": 88}]}, {"point": "saddle 3", "what": "Between the two ends of its descents, H31 moves from O13 to O7.", "unstable_mode_per_cm": "598i", "that_mode_mostly_changes": ["O7–H31", "O13–H31"], "free_energy_at_25_C_kJ_per_mol": {"ωB97M-V": -2.2, "PBE0-D3(BJ)": -3.9, "r²SCAN-D4": -9.8, "LC-ωPBE-D3(BJ)": -6.9, "ωB97M-V in C-PCM": -19.2}, "energy_without_thermal_terms_by_ωB97M-V_kJ_per_mol": -71.0, "note": "By ωB97M-V, with the thermal terms, it lies under a neighbouring minimum, and so is no barrier from that side.", "centre": "Si2", "centre's_charge": 1.85, "centre's_neighbours": [{"atoms": "Si2–O7", "group": "O(Si), which leaves", "length_ang": 1.867, "bond_order": 0.43, "charge": -0.91, "hydrogen_bonds_accepted": 1}, {"atoms": "Si2–O1", "group": "OH", "length_ang": 1.672, "bond_order": 0.7, "charge": -0.89, "hydrogen_bonds_accepted": 1, "angle_from_the_leaving_atom": 90}, {"atoms": "Si2–O3", "group": "O(Si)", "length_ang": 1.672, "bond_order": 0.66, "charge": -1.0, "hydrogen_bonds_accepted": 0, "angle_from_the_leaving_atom": 85}, {"atoms": "Si2–O5", "group": "O(Si)", "length_ang": 1.733, "bond_order": 0.57, "charge": -1.03, "hydrogen_bonds_accepted": 0, "angle_from_the_leaving_atom": 177}, {"atoms": "Si2–O17", "group": "OH", "length_ang": 1.685, "bond_order": 0.67, "charge": -0.86, "hydrogen_bonds_accepted": 1, "angle_from_the_leaving_atom": 87}], "other_changing_bonds": [{"atoms": "O7–H31", "length_ang": 1.225, "bond_order": 0.39}, {"atoms": "O13–H31", "length_ang": 1.182, "bond_order": 0.44}]}, {"point": "intermediate 3", "what": "an adduct", "molecules": "Si₄H₁₂O₅ + H₂PO₄⁻ + 3 H₂O", "free_energy_at_25_C_kJ_per_mol": {"ωB97M-V": 0.5, "PBE0-D3(BJ)": -1.9, "r²SCAN-D4": -2.6, "LC-ωPBE-D3(BJ)": -4.7, "ωB97M-V in C-PCM": -15.7}, "energy_without_thermal_terms_by_ωB97M-V_kJ_per_mol": -71.0, "centre": "Si2", "centre's_charge": 1.87, "centre's_neighbours": [{"atoms": "Si2–O7", "group": "OH(Si), which leaves", "length_ang": 1.971, "bond_order": 0.35, "charge": -0.85, "hydrogen_bonds_accepted": 0}, {"atoms": "Si2–O1", "group": "OH", "length_ang": 1.655, "bond_order": 0.72, "charge": -0.89, "hydrogen_bonds_accepted": 1, "angle_from_the_leaving_atom": 88}, {"atoms": "Si2–O3", "group": "O(Si)", "length_ang": 1.657, "bond_order": 0.67, "charge": -1.0, "hydrogen_bonds_accepted": 0, "angle_from_the_leaving_atom": 83}, {"atoms": "Si2–O5", "group": "O(Si)", "length_ang": 1.71, "bond_order": 0.6, "charge": -1.03, "hydrogen_bonds_accepted": 0, "angle_from_the_leaving_atom": 177}, {"atoms": "Si2–O17", "group": "OH", "length_ang": 1.679, "bond_order": 0.68, "charge": -0.86, "hydrogen_bonds_accepted": 1, "angle_from_the_leaving_atom": 84}]}, {"point": "saddle 4", "what": "Between the two ends of its descents, Si2–O7 breaks.", "unstable_mode_per_cm": "87i", "that_mode_mostly_changes": ["Si2–O7"], "free_energy_at_25_C_kJ_per_mol": {"ωB97M-V": 3.3, "PBE0-D3(BJ)": 5.7, "r²SCAN-D4": 1.8, "LC-ωPBE-D3(BJ)": 3.1, "ωB97M-V in C-PCM": -9.6}, "energy_without_thermal_terms_by_ωB97M-V_kJ_per_mol": -72.2, "centre": "Si2", "centre's_charge": 1.88, "centre's_neighbours": [{"atoms": "Si2–O7", "group": "OH(Si), which leaves", "length_ang": 2.219, "bond_order": 0.23, "charge": -0.86, "hydrogen_bonds_accepted": 0}, {"atoms": "Si2–O1", "group": "OH", "length_ang": 1.643, "bond_order": 0.75, "charge": -0.89, "hydrogen_bonds_accepted": 1, "angle_from_the_leaving_atom": 85}, {"atoms": "Si2–O3", "group": "O(Si)", "length_ang": 1.644, "bond_order": 0.69, "charge": -1.0, "hydrogen_bonds_accepted": 0, "angle_from_the_leaving_atom": 78}, {"atoms": "Si2–O5", "group": "O(Si)", "length_ang": 1.681, "bond_order": 0.64, "charge": -1.02, "hydrogen_bonds_accepted": 0, "angle_from_the_leaving_atom": 177}, {"atoms": "Si2–O17", "group": "OH", "length_ang": 1.658, "bond_order": 0.71, "charge": -0.88, "hydrogen_bonds_accepted": 1, "angle_from_the_leaving_atom": 81}]}, {"point": "the products' complex", "molecules": "Si₃H₈O₄ + H₂PO₄⁻ + SiH₄O + 3 H₂O", "free_energy_at_25_C_kJ_per_mol": {"ωB97M-V": -34.8, "PBE0-D3(BJ)": -41.7, "r²SCAN-D4": -43.2, "LC-ωPBE-D3(BJ)": -38.3, "ωB97M-V in C-PCM": -47.0}, "energy_without_thermal_terms_by_ωB97M-V_kJ_per_mol": -102.2, "centre": "Si2", "centre's_charge": 1.94, "centre's_neighbours": [{"atoms": "Si2–O7", "group": "OH(Si), which leaves", "length_ang": 3.945, "bond_order": 0, "charge": -0.91, "hydrogen_bonds_accepted": 1}, {"atoms": "Si2–O1", "group": "OH", "length_ang": 1.622, "bond_order": 0.79, "charge": -0.93, "hydrogen_bonds_accepted": 0}, {"atoms": "Si2–O3", "group": "O(Si)", "length_ang": 1.625, "bond_order": 0.72, "charge": -1.02, "hydrogen_bonds_accepted": 0}, {"atoms": "Si2–O5", "group": "O(Si)", "length_ang": 1.622, "bond_order": 0.72, "charge": -1.02, "hydrogen_bonds_accepted": 0}, {"atoms": "Si2–O17", "group": "OH", "length_ang": 1.641, "bond_order": 0.73, "charge": -0.91, "hydrogen_bonds_accepted": 1}]}], "barrier": {"at_25_C_kJ_per_mol": {"ωB97M-V": 54.3, "PBE0-D3(BJ)": 56.3, "r²SCAN-D4": 54.3, "LC-ωPBE-D3(BJ)": 54.5, "ωB97M-V in C-PCM": 53.1}, "range_over_the_methods_kJ_per_mol": 3.2, "that_range_as_percent_of_ωB97M-V's_barrier": 6, "by_ωB97M-V_it_runs": "from the reactants' complex to saddle 2", "its_parts_by_ωB97M-V_kJ_per_mol": {"energy_in_a_vacuum": 38.7, "the_continuum": 9.4, "zero_point_energy": -5.3, "thermal_enthalpy": -6.3, "minus_T_times_entropy": 17.9}, "the_same_rise_by_the_structures'_B3LYP-D4_kJ_per_mol": 57.8}, "rates": [{"celsius": 25, "barrier_by_ωB97M-V_kJ_per_mol": 54.3, "log10_of_the_rate_per_second_with_1_mol_per_L_of_etchant": {"ωB97M-V": 3.3, "PBE0-D3(BJ)": 2.9, "r²SCAN-D4": 3.3, "LC-ωPBE-D3(BJ)": 3.3, "ωB97M-V in C-PCM": 3.5}, "log10_of_the_dilute_rate_constant_from_the_separate_reactants_by_ωB97M-V_L_per_mol_s": "so high that the reactants' meeting would limit it"}, {"celsius": 80, "barrier_by_ωB97M-V_kJ_per_mol": 56.9, "log10_of_the_rate_per_second_with_1_mol_per_L_of_etchant": {"ωB97M-V": 4.5, "PBE0-D3(BJ)": 4.3, "r²SCAN-D4": 4.6, "LC-ωPBE-D3(BJ)": 4.6, "ωB97M-V in C-PCM": 4.8}}, {"celsius": 160, "barrier_by_ωB97M-V_kJ_per_mol": 60.6, "log10_of_the_rate_per_second_with_1_mol_per_L_of_etchant": {"ωB97M-V": 5.6, "PBE0-D3(BJ)": 5.6, "r²SCAN-D4": 5.9, "LC-ωPBE-D3(BJ)": 5.9, "ωB97M-V in C-PCM": 6.0}}], "net_reaction": {"about": "That bond's reaction with the neutral reagent, between separate molecules in the continuum with no explicit water, each at 1 mol/L but for water, which is pure. Against eight measured equilibria, ωB97M-V's net reactions are 28 kJ/mol (109%) too favourable for the four in which HF replaces a borate's OH, and 6 (47%) off on average for the rest.", "smiles": "O + [O-][Si](O[SiH3])(O[SiH3])O[SiH3] >> O[SiH3] + [O-][Si](O)(O[SiH3])O[SiH3]", "free_energy_at_25_C_kJ_per_mol": {"ωB97M-V": 8.6, "PBE0-D3(BJ)": 9.4, "r²SCAN-D4": 8.2, "LC-ωPBE-D3(BJ)": 11.1, "CCSD(T)": 9.6, "ωB97M-V in C-PCM": 9.8}, "energy_without_thermal_terms_by_ωB97M-V_kJ_per_mol": 23.3}, "other_saddles_or_held_points": {"about": "These are the structures' own B3LYP-D4 energies, with no thermal terms, above the reactants' complex. None is on the paths above.", "list": [{"between": ["the products' complex", "intermediate 2"], "is_a_saddle": true, "energy_kJ_per_mol": 59.8, "changing_bonds_ang": ["Si–O 1.87", "O–H 1.25", "O–H 1.16"]}, {"between": ["the reactants' complex", "intermediate 2"], "is_a_saddle": true, "energy_kJ_per_mol": 64.4, "changing_bonds_ang": ["Si–O 1.86", "O–H 1.13", "O–H 1.30"]}]}, "starts_in_the_search": 10590, "series": ["Si(OSiH₃)₂R–OSiH₃, in which what changes is the group R on the centre", "Si(OSiH₃)₂(O⁻)–OSiH₃ with each etchant"], "structures_ang": {"the separate cluster": ["O -0.951 -1.653 2.028", "Si -0.443 -0.496 1.109", "O -1.613 0.626 0.743", "Si -1.959 1.651 -0.491", "O 0.141 -0.970 -0.378", "Si 0.017 -2.242 -1.405", "O 0.812 0.387 1.742", "Si 2.235 1.017 1.222", "H -2.246 0.897 -1.738", "H -3.155 2.440 -0.113", "H -0.825 2.576 -0.747", "H 0.744 -1.900 -2.650", "H 0.616 -3.464 -0.810", "H -1.405 -2.522 -1.732", "H 2.035 1.867 0.020", "H 3.200 -0.060 0.885", "H 2.796 1.846 2.315"], "the reactants' complex": ["O 1.447 -2.334 1.577", "Si 2.163 -1.987 0.168", "O 2.721 -0.459 0.094", "Si 2.642 1.068 0.700", "O 3.450 -2.979 0.050", "Si 4.996 -3.101 -0.501", "O 1.193 -2.277 -1.100", "Si 0.134 -1.731 -2.233", "O -4.458 1.925 1.157", "O -0.317 0.131 0.209", "P -1.399 -0.182 1.335", "O -0.958 -1.436 2.033", "O -1.270 1.014 2.394", "O -2.788 -0.176 0.736", "O -1.053 2.261 -1.171", "O -3.225 0.662 -1.813", "O -2.127 3.282 1.214", "H 1.954 1.967 -0.253", "H 4.037 1.542 0.876", "H 1.960 1.087 2.014", "H 5.522 -4.421 -0.083", "H 5.019 -3.000 -1.980", "H 5.832 -2.021 0.078", "H -1.261 -1.902 -1.771", "H 0.337 -2.564 -3.445", "H 0.398 -0.317 -2.580", "H -4.986 2.013 0.350", "H -3.905 1.114 1.015", "H -0.528 0.944 -0.347", "H 0.522 -1.981 1.754", "H -3.071 0.262 -0.920", "H -1.846 1.815 -1.552", "H -1.406 2.782 -0.417", "H -2.995 -0.034 -2.445", "H -1.539 1.902 2.028", "H -3.074 2.983 1.181", "H -2.122 4.149 1.647"], "saddle 1": ["O 0.977 -0.057 0.096", "Si -0.122 1.142 -0.062", "O -1.378 0.898 -1.111", "Si -1.783 1.766 -2.469", "O -0.409 2.141 1.207", "Si 0.045 3.691 1.549", "O 0.784 2.186 -1.021", "Si 2.254 2.224 -1.741", "O -1.471 -0.161 1.248", "O 0.805 -3.920 -0.178", "P 0.096 -3.299 1.106", "O 0.972 -2.219 1.699", "O 0.011 -4.563 2.087", "O -1.322 -2.896 0.802", "O -0.046 -0.552 3.601", "O -1.836 -1.883 -1.709", "O 0.928 -2.004 -2.000", "H -3.083 1.224 -2.926", "H -0.774 1.586 -3.539", "H -1.926 3.204 -2.146", "H 1.521 3.824 1.554", "H -0.532 4.637 0.564", "H -0.481 4.002 2.898", "H 2.358 3.498 -2.491", "H 2.416 1.091 -2.687", "H 3.345 2.165 -0.736", "H -1.091 -0.147 2.156", "H -1.498 -1.123 1.028", "H 0.929 -3.237 -0.913", "H 0.898 -0.802 0.748", "H 0.871 -4.864 2.427", "H 0.405 -1.197 3.001", "H 0.610 0.142 3.762", "H -1.722 -2.343 -0.845", "H -1.816 -0.938 -1.463", "H -0.054 -1.964 -2.095", "H 1.118 -1.253 -1.400"], "intermediate 1": ["O -0.743 -1.158 1.350", "Si -0.076 0.371 1.285", "O -0.788 0.905 2.756", "Si -0.149 1.319 4.204", "O 1.471 0.634 1.812", "Si 2.969 0.933 1.203", "O -0.852 1.524 0.349", "Si -1.370 3.041 0.790", "O 1.421 -1.568 -3.655", "O -2.230 -1.678 -2.686", "P -1.938 -0.116 -2.810", "O -0.444 0.140 -2.680", "O -2.638 0.535 -1.513", "O -2.626 0.374 -4.038", "O -1.093 -2.941 -0.693", "O 1.628 -2.585 -1.163", "O 0.707 -0.188 -0.391", "H 0.718 2.522 4.115", "H -1.278 1.630 5.118", "H 0.642 0.212 4.801", "H 3.810 1.390 2.334", "H 2.920 1.997 0.171", "H 3.570 -0.291 0.620", "H -0.345 3.718 1.616", "H -1.567 3.789 -0.473", "H -2.655 2.979 1.523", "H -1.273 -1.305 2.148", "H 1.011 -2.165 -4.300", "H 0.699 -0.943 -3.385", "H 0.220 -0.016 -1.264", "H -1.994 0.851 -0.836", "H -1.066 -2.309 0.065", "H -0.143 -3.044 -0.913", "H 2.475 -2.999 -0.941", "H 1.677 -2.318 -2.119", "H -1.775 -2.146 -1.911", "H 1.107 -1.092 -0.488"], "saddle 2": ["O -0.541 -1.267 1.386", "Si 0.167 0.251 1.159", "O 0.510 1.340 2.380", "Si 1.887 1.733 3.191", "O 1.750 -0.447 1.240", "Si 2.441 -1.832 1.742", "O -1.448 0.994 1.014", "Si -1.954 2.409 1.692", "O 1.918 -0.901 -1.995", "O -2.001 -1.342 -2.655", "P -2.473 0.114 -2.227", "O -1.233 1.037 -2.157", "O -3.026 -0.032 -0.749", "O -3.526 0.560 -3.175", "O -0.220 -2.519 -1.080", "O 0.742 0.504 -4.078", "O 0.461 0.709 -0.475", "H 2.946 2.213 2.270", "H 1.528 2.831 4.122", "H 2.409 0.593 3.984", "H 1.974 -2.237 3.096", "H 3.911 -1.621 1.806", "H 2.178 -2.962 0.812", "H -1.072 3.552 1.352", "H -3.298 2.678 1.116", "H -2.101 2.320 3.165", "H -1.504 -1.238 1.483", "H 1.285 -1.619 -1.784", "H 1.575 -0.502 -2.829", "H -0.410 0.891 -1.273", "H -2.428 0.365 -0.029", "H -0.344 -2.212 -0.150", "H -0.271 -3.486 -1.052", "H -0.020 0.744 -3.505", "H 0.357 -0.017 -4.799", "H -1.334 -1.784 -2.047", "H 1.168 0.178 -0.949"], "intermediate 2": ["O -0.792 -1.008 1.498", "Si -0.094 0.479 1.090", "O -0.043 1.792 2.130", "Si 1.130 2.407 3.104", "O 1.463 -0.089 1.628", "Si 2.057 -1.310 2.522", "O -1.704 1.072 0.530", "Si -2.417 2.506 0.917", "O 1.418 -0.502 -3.967", "O -1.538 -2.051 -2.542", "P -2.129 -0.593 -2.569", "O -0.922 0.425 -2.602", "O -2.865 -0.368 -1.200", "O -3.010 -0.431 -3.747", "O 0.053 -2.690 -0.620", "O 2.241 -1.210 -1.458", "O 0.467 0.656 -0.497", "H 2.346 2.776 2.338", "H 0.565 3.634 3.718", "H 1.503 1.469 4.191", "H 1.323 -1.488 3.804", "H 3.475 -1.006 2.847", "H 2.024 -2.608 1.797", "H -1.582 3.680 0.564", "H -3.662 2.572 0.105", "H -2.807 2.591 2.346", "H -1.755 -1.027 1.399", "H 1.191 -1.251 -4.539", "H 0.557 -0.163 -3.645", "H -0.381 0.540 -1.725", "H -2.400 0.229 -0.496", "H -0.244 -2.205 0.182", "H 0.906 -2.265 -0.871", "H 3.188 -1.390 -1.369", "H 2.076 -1.023 -2.416", "H -0.918 -2.289 -1.760", "H 1.280 0.137 -0.689"], "saddle 3": ["O -0.265 -0.970 1.076", "Si 0.365 0.512 0.629", "O 0.389 1.822 1.667", "Si 1.553 2.498 2.613", "O 1.974 0.030 1.058", "Si 2.653 -1.204 1.874", "O -1.343 1.115 0.175", "Si -2.080 2.458 0.825", "O -2.897 -1.763 0.771", "O -1.449 -1.908 -2.904", "P -2.008 -0.427 -2.868", "O -0.777 0.553 -3.053", "O -2.571 -0.169 -1.446", "O -2.983 -0.252 -3.974", "O 0.347 -2.596 -1.149", "O 2.595 -1.116 -1.986", "O 0.771 0.727 -0.992", "H 2.715 2.951 1.810", "H 0.931 3.677 3.264", "H 2.019 1.565 3.668", "H 2.028 -1.420 3.207", "H 4.088 -0.880 2.090", "H 2.582 -2.484 1.122", "H -1.354 3.711 0.520", "H -3.404 2.517 0.153", "H -2.309 2.331 2.281", "H -1.238 -1.115 1.046", "H -2.956 -1.313 -0.100", "H -3.576 -1.338 1.316", "H -0.173 0.643 -2.239", "H -1.961 0.480 -0.670", "H 0.140 -2.132 -0.307", "H 1.182 -2.180 -1.458", "H 3.468 -1.325 -1.617", "H 2.730 -1.073 -2.946", "H -0.759 -2.154 -2.197", "H 1.576 0.232 -1.258"], "intermediate 3": ["O 0.516 -1.135 0.309", "Si 1.051 0.421 0.482", "O 1.139 1.091 1.995", "Si 2.351 1.307 3.091", "O 2.712 0.034 0.358", "Si 3.582 -1.340 0.204", "O -0.834 0.981 0.622", "Si -1.497 1.784 1.940", "O -1.763 -2.152 1.275", "O -1.362 -0.165 -3.585", "P -1.965 1.057 -2.756", "O -0.788 2.127 -2.608", "O -2.311 0.556 -1.355", "O -3.057 1.670 -3.562", "O 0.172 -1.891 -2.307", "O -3.411 -1.838 -0.861", "O 1.065 1.434 -0.857", "H 3.389 2.226 2.565", "H 1.729 1.909 4.293", "H 2.977 0.015 3.459", "H 3.331 -2.288 1.320", "H 5.020 -0.972 0.216", "H 3.286 -2.036 -1.077", "H -1.436 0.948 3.156", "H -0.849 3.094 2.154", "H -2.916 1.997 1.566", "H -0.368 -1.405 0.677", "H -2.419 -2.078 0.535", "H -2.170 -1.691 2.024", "H -0.088 1.874 -1.937", "H -1.448 0.802 -0.203", "H 0.333 -1.641 -1.364", "H 1.054 -1.943 -2.706", "H -3.153 -2.448 -1.568", "H -3.035 -0.958 -1.128", "H -0.764 -0.789 -3.068", "H 1.926 1.437 -1.302"], "saddle 4": ["O -0.236 -0.921 1.089", "Si 0.564 0.450 0.665", "O 0.447 1.785 1.616", "Si 1.445 2.553 2.681", "O 2.110 -0.048 1.098", "Si 2.826 -1.297 1.876", "O -1.444 1.225 0.127", "Si -2.140 2.534 0.876", "O -2.808 -1.613 0.683", "O -1.515 -2.014 -2.884", "P -2.063 -0.514 -2.922", "O -0.772 0.421 -3.072", "O -2.725 -0.188 -1.591", "O -2.894 -0.368 -4.152", "O 0.324 -2.661 -1.109", "O 2.534 -1.141 -2.016", "O 0.816 0.707 -0.954", "H 2.652 3.068 1.992", "H 0.676 3.686 3.245", "H 1.854 1.639 3.775", "H 2.228 -1.514 3.218", "H 4.263 -0.967 2.040", "H 2.711 -2.555 1.097", "H -1.371 3.773 0.623", "H -3.495 2.687 0.286", "H -2.280 2.311 2.332", "H -1.218 -1.028 0.999", "H -2.885 -1.176 -0.203", "H -3.486 -1.191 1.231", "H -0.235 0.541 -2.237", "H -1.969 0.709 -0.572", "H 0.134 -2.182 -0.274", "H 1.147 -2.245 -1.446", "H 3.421 -1.312 -1.662", "H 2.649 -1.102 -2.979", "H -0.836 -2.227 -2.169", "H 1.571 0.178 -1.306"], "the products' complex": ["O 0.110 -1.162 0.758", "Si 1.401 -0.184 0.672", "O 2.722 -1.120 0.814", "Si 4.176 -1.370 1.546", "O 1.432 0.907 1.873", "Si 1.694 2.412 2.475", "O -2.052 1.699 0.986", "Si -2.350 1.486 2.596", "O -2.383 -3.583 -2.940", "O -0.258 -0.525 -2.542", "P -1.778 -0.144 -2.168", "O -1.831 1.397 -2.533", "O -1.958 -0.342 -0.672", "O -2.738 -0.883 -3.050", "O 0.178 -3.072 -2.160", "O -0.378 2.842 -0.862", "O 1.421 0.654 -0.739", "H 4.156 -2.695 2.209", "H 5.242 -1.345 0.517", "H 4.427 -0.309 2.551", "H 2.643 3.149 1.606", "H 2.262 2.277 3.836", "H 0.413 3.152 2.545", "H -2.451 2.837 3.193", "H -3.626 0.752 2.801", "H -1.264 0.731 3.269", "H -0.701 -0.897 0.238", "H -2.444 -3.946 -3.837", "H -2.583 -2.615 -3.036", "H -1.280 1.991 -1.929", "H -2.064 0.907 0.370", "H -0.726 -3.397 -2.412", "H 0.235 -3.193 -1.199", "H 0.386 2.230 -0.802", "H -0.917 2.618 -0.068", "H -0.050 -1.509 -2.408", "H 0.934 0.248 -1.496"]}, "run_times": ["search by a learned potential (OrbMol-v2) plus a model of solvation (37 atoms): 1,174 s on 32 vCPUs (AMD EPYC).", "convergence of saddles, with the descents to their ends, by B3LYP-D4 in C-PCM water, in PySCF, 6 runs (37 atoms): 1,406 to 1,949 s each on 16 vCPUs (AMD EPYC, Intel Xeon).", "relaxation of the lowest candidates by B3LYP-D4 in C-PCM water, in PySCF, 7 runs (37 atoms): 92 to 1,238 s each on 16 vCPUs (AMD EPYC, Intel Xeon).", "vibrations by B3LYP-D4 in C-PCM water, in PySCF, 18 runs (37 atoms): 750 to 1,567 s each on 32 vCPUs (AMD EPYC, Intel Xeon).", "def2-TZVPD single points in PySCF, in four functionals in SMD water, and in ωB97M-V also in C-PCM and a vacuum, 11 runs (37 atoms): 739 to 1,573 s each on 16 vCPUs (AMD EPYC, Intel Xeon).", "search by a learned potential (OrbMol-v2) plus a model of solvation, 3 runs (14 to 20 atoms): 128 to 636 s each on 16 vCPUs (AMD EPYC, Intel Xeon).", "relaxation of the lowest candidates by B3LYP-D4 in C-PCM water, in PySCF, 2 runs (17 to 20 atoms): 182 to 194 s each on 8 vCPUs (AMD EPYC).", "vibrations by B3LYP-D4 in C-PCM water, in PySCF, 3 runs (14 to 20 atoms): 123 to 347 s each on 16 vCPUs (AMD EPYC, Intel Xeon).", "search by a learned potential (OrbMol-v2) plus a model of solvation, 2 runs (3 to 6 atoms): 10 to 18 s each on 4 vCPUs (AMD EPYC).", "relaxation of the lowest candidates by B3LYP-D4 in C-PCM water, in PySCF, 3 runs (3 to 14 atoms): 17 to 180 s each on 4 vCPUs (AMD EPYC).", "vibrations by B3LYP-D4 in C-PCM water, in PySCF, 2 runs (3 to 6 atoms): 7 to 21 s each on 4 vCPUs (AMD EPYC).", "def2-TZVPD single points in PySCF, in four functionals in SMD water, and in ωB97M-V also in C-PCM and a vacuum, 5 runs (3 to 20 atoms): 18 to 464 s each on 4 vCPUs (AMD EPYC, Intel Xeon)."]}